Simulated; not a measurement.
{"formula": "Ba2NdMoO6", "space_group": "P-1", "property": "surface energy and band edges", "of": {"face": "(1 -1 1)", "termination": "O, with O at 0.25 Å and O at 1.22 Å beneath it as cut"}, "method": {"name": "r²SCAN+U (U = 2.7 eV on Mo) on a slab, with HSE06 for the band edges that are marked so", "program": "our DFT code", "known_error": "Magnets with a gap are untested, and on ten faces of other crystals ionisation energies were on average 0.8 eV too low in r²SCAN and 0.4 eV off in HSE06, and up to 1.7 and 1.1 too low. No slab in those tests had a U."}, "notes": ["The slab was started in the crystal's magnetic order, and no other was tried at the face.", "The moments are sizes, for each element's outermost atoms, however deep those lie. Each is within a sphere whose radius is about 0.4 of its atom's shortest bond, so a change in that bond at the face changes the value by that alone.", "The cut parts a slightly buckled plane of atoms, and a face that ends in the whole plane can have very different values.", "The cut breaks 19.2 Ba–O (2.81 to 3.26 Å), 3.8 Mo–O (2.02 Å) and 3.8 Nd–O (2.36 Å) bonds per nm², for the two new faces together.", "In the slab's middle, the orbitals that have a U started from the crystal's own filling. Near its faces they went on from a thinner slab's, which had started from that too. The free atoms were slightly shaken. The outer ions' other fillings weren't searched, and one may lie lower.", "The band edges leave out the 4f levels of Nd, which may really lie in the gap and set the ionisation energy or the affinity.", "The slab is bare and stoichiometric. A learned potential (PET-OMat) chose its cut and starting positions, from which r²SCAN+U relaxed it, with its middle held. A reconstruction may have been missed.", "The remaining notes are on the crystal's structure and ground state.", "The crystal's structure is within 0.1 Å of space group C2/m.", "Nd is calculated as trivalent, with its 4f electrons held in the core, so their moment and levels are left out. Its PAW file is pslibrary's, regenerated with an added f projector that was set by agreement with VASP.", "The gap in r²SCAN+U may be too narrow, but a U on Mo or W can also open a gap in a crystal that is really a metal.", "r²SCAN+U can choose the wrong magnetic order, or give one to a crystal that really has none.", "A U can give moments to a compound with one d electron that really has none, as it does the metal SrVO₃, and VO₂, whose ions really pair."], "caution": "Some of these results are doubtful; see the notes after them.", "structure": {"cell": {"a": 6.042, "b": 6.007, "c": 6.081, "alpha": 59.7, "beta": 59.82, "gamma": 88.65}, "sites": [["Ba", "2i", 0.2591, 0.7552, 0.4929], ["Nd", "1a", 0, 0, 0], ["Mo", "1e", 0.5, 0.5, 0], ["O", "2i", 0.2177, 0.6636, 0.055], ["O", "2i", 0.3013, 0.2394, 0.4643], ["O", "2i", 0.3039, 0.2341, -0.0021]], "relaxed_in": "r²SCAN+U (U = 2.7 eV on Mo)", "starting_structure": "a measured one from the Crystallography Open Database", "slab": {"atoms": 60, "thickness_A": 18.0, "surface_cell": {"a": 6.05, "b": 8.62, "gamma": 90.5}}}, "values": {"surface_energy_J_per_m2": 0.88, "ionisation_energy_eV": 4.03, "electron_affinity_eV": 3.09, "ionisation_energy_hse06_eV": 4.11, "electron_affinity_hse06_eV": 2.85, "gap_at_face_eV": 0.94, "tensile_surface_stress_averaged_over_directions_N_per_m": 0.4, "outer_atoms_move_out_from_slab_middle_A": {"O": -0.45}, "moment_within_spheres_of_topmost_atoms_μB": {"Mo": 0.43}, "their_moment_within_spheres_in_the_crystal_μB": {"Mo": 0.52}}, "ground_state": {"method": "r²SCAN+U", "program": "our DFT code", "energy_above_hull_meV_per_atom": 4, "magnetic_order_without_4f_moments": "antiferromagnetic"}, "notes_on_the_results": {"notes": ["Those differ slightly, which adds to the error of any difference between the runs, and can by itself fail a check.", "In HSE06 the crystal and the slab may have their open shells in different states, so its band edges are less sure."]}, "run_times": {"this_property": ["The learned potential PET-OMat, first guess at the structure, which DFT may not use (20 atoms): 7 s on 4 vCPUs (Intel Xeon).", "The learned potential PET-OMat, screening and relaxations of candidate slabs, 4 runs (at most 96 atoms): from 1.9 min (1 face) to 5.3 min (12 faces) on 16 vCPUs (AMD EPYC), summing to 12 min.", "Our DFT code, r²SCAN+U relaxation in a fixed cell, 8 runs (spin-polarised): from 78 s (20 atoms, 105 k-points, 6 steps) to 14 min (100 atoms, 12 k-points, cell with vacuum, 8 steps) on 16 vCPUs (AMD EPYC), summing to 46 min.", "Our DFT code, r²SCAN+U single point, 16 runs (spin-polarised): from 21 s (20 atoms, 105 k-points) to 24 min (100 atoms, 15 k-points, cell with vacuum) on 16 vCPUs (AMD EPYC), summing to 70 min.", "Our DFT code, r²SCAN+U single point, 2 runs (100 atoms, 54 k-points, spin-polarised, cell with vacuum): 25 to 41 min each on 32 vCPUs.", "Our DFT code, r²SCAN+U single point with band energies, 5 runs (spin-polarised): from 10 s (20 atoms, 24 k-points, bands at 1 k-point) to 8.3 min (100 atoms, 15 k-points, bands at 17 k-points, cell with vacuum) on 16 vCPUs (AMD EPYC), summing to 20 min.", "Our DFT code, HSE06 single point with band energies, 2 runs (20 atoms, 24 k-points, bands at 3 k-points, spin-polarised): 5.0 to 6.9 min each on 16 vCPUs (AMD EPYC).", "Our DFT code, PBEsol+U single point, 2 runs (20 atoms, 8 k-points, spin-polarised): 12 to 13 s each on 4 vCPUs (AMD EPYC).", "Our DFT code, PBEsol+U search for the lowest filling of the orbitals (20 atoms, 8 k-points, spin-polarised, light settings): 62 s on 4 vCPUs (AMD EPYC).", "Our DFT code, HSE06 single point (40 atoms, 6 k-points, spin-polarised, cell with vacuum): 55 min on 16 vCPUs (AMD EPYC).", "Our DFT code, r²SCAN+U relaxation in a fixed cell (60 atoms, 12 k-points, spin-polarised, cell with vacuum, 13 steps): 73 min on 16 vCPUs (AMD EPYC).", "Our DFT code, HSE06 single point, unfinished, 2 runs (60 atoms, 6 k-points, spin-polarised, cell with vacuum): 5.0 h each on 16 vCPUs (AMD EPYC).", "Together these used 272 vCPU-hours.", "These runs were for 5 cuts of its faces together."]}}